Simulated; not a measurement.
{"formula": "Rb3SrCd2Br9", "space_group": "P-3m1", "property": "orbital make-up of the electronic states", "method": {"name": "r²SCAN+rVV10, with Löwdin's projections of the states", "program": "our DFT code", "known_error": "In our tests on 61 crystals, our DFT code and VASP agreed within 0.05 eV on a centre and 1 point on a share nine times in ten, but another choice of orbitals often changes a share by 10 to 60% of itself, and typically moves a centre by 0.1 eV, or by 0.3 for an early metal's d and 0.7 for a metal's p."}, "notes": ["Our DFT code projects the states on free atoms' orbitals, made orthogonal by Löwdin's method, and our own script averages over energy, so counts and shares are approximate.", "A shell's centre is the mean energy of the middle 80% of its filled states, over all its element's atoms, and its marks are the means around their 10% and 90% points. Its count includes its share of the bonds, so a formally empty shell has one too.", "In our tests against measurement (in arXiv:1505.05245 and arXiv:2007.11150), r²SCAN put the d states of Zn and Cd 1.6 to 3.2 eV too high.", "Energies are from the valence-band top, and states are counted down to −17 eV. A shell may have gaps between its marks, so its centre is a mean and needn't be a level. Weight in a distant band can pull a mark far out, and the centre too.", "The shares of the highest filled and the lowest empty state are means over any states that are degenerate with them. Those within 0.3 eV can differ, since a flatter band nearby can outweigh that state.", "The empty d shell of Sr is projected on for the shares, and not for the counts.", "The d shell of Sr is wide enough to take in part of the neighbours' states, so its weight in the filled states can be too high.", "These states are calculated without spin–orbit coupling, which would split Br 4p and Rb 4p.", "The remaining notes are on the crystal's structure and ground state.", "The gap of a halide in r²SCAN+rVV10 is typically 25 to 35% too narrow, by our tests."], "caution": "Some of these results are doubtful; see the notes after them.", "structure": {"cell": {"a": 7.864, "c": 9.868}, "sites": [["Rb", "1a", 0, 0, 0], ["Rb", "2d", "1/3", "2/3", 0.3], ["Sr", "1b", 0, 0, 0.5], ["Cd", "2d", "1/3", "2/3", 0.8401], ["Br", "3e", 0.5, 0, 0], ["Br", "6i", 0.1703, 0.8297, 0.6827]], "relaxed_in": "r²SCAN+rVV10", "starting_structure": "a calculated one from the Alexandria database"}, "values": {"filled_shells": {"Rb 4p": {"electrons_per_atom": 6.0, "centre_eV": -9.47, "lower_mark_eV": -9.5, "upper_mark_eV": -9.4}, "Cd 4d": {"electrons_per_atom": 10.0, "centre_eV": -7.07, "lower_mark_eV": -7.3, "upper_mark_eV": -6.9}, "Br 4p": {"electrons_per_atom": 5.7, "centre_eV": -1.08, "lower_mark_eV": -2.7, "upper_mark_eV": -0.2}}, "shares_within_0.3_eV_of_the_valence_band_top_percent": {"Br 4p": 98, "Cd 4d": 1, "the rest": 1}, "shares_within_0.3_eV_of_the_conduction_band_bottom_percent": {"Br 4p": 14, "the rest": 86}, "shares_of_the_highest_filled_state_percent": {"Br 4p": 100}, "shares_of_the_lowest_empty_state_percent": {"Br 4p": 10, "the rest": 90}}, "ground_state": {"method": "r²SCAN+rVV10", "program": "our DFT code", "energy_above_hull_meV_per_atom": 68, "magnetic_order": "none"}, "notes_on_the_results": {"notes": ["The highest energy at which Rb 4p holds most of the states is −9.37 eV, and the next band begins 2.00 eV above that.", "The rest of the states lies in shells that aren't named, such as most elements' outer s, or in no orbital, as between the atoms. At the conduction-band bottom it is so large that the named shells are a poor description. Most metals' empty p shells aren't projected on, so their neighbours' counts and shares take in part of that weight."]}, "run_times": {"this_property": ["Our DFT code, r²SCAN+rVV10 single point with density of states, 2 runs (15 atoms, 48 k-points, 384-point k-mesh for the density of states): 34 to 45 s each on 16 vCPUs (Intel Xeon).", "Of these, the runs added for the analysis of the shells (methods run: r²SCAN+rVV10) used 12 vCPU-minutes.", "Of these, the runs added for the analysis of the band edges (methods run: r²SCAN+rVV10) used 9.1 vCPU-minutes.", "A calculation may also rest on runs that weren't added for it."]}}